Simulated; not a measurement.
{"formula": "Na3HfF8", "space_group": "Cmcm", "property": "relaxed structure and formation energy", "method": {"name": "r²SCAN", "program": "dft", "known_error": "On oxides and halides in our tests, it missed measured formation enthalpies by 0.07 eV per atom and volumes by 1% on average. Its competing phases and elements may have used any of our builds. Put on one zero, their energies agreed within 0.13 meV per atom in nine of ten, but about one magnetic run in fifty ended in another state."}, "notes": ["A learned potential took the relaxation's first steps, and DFT finished it. No distortion of lower symmetry was looked for, except any that an order of spins or orbitals brings, so the crystal may be unstable against one.", "The values with spin–orbit coupling rest on a further run, with no atom moved and the spins started along c. All the others leave it out.", "The hull is built from a list of measured and predicted phases of these elements, in the same method. Most of those were relaxed by a learned potential and then loosely by DFT, which in a few left the potential's cell as it was.", "In our tests the cohesive energies of 22 transition metals missed by 0.4 eV per atom on average, and a compound carries its elements' errors in proportion.", "A label such as Na1 counts that element's sites, in the structure's order.", "The formation energy is relative to bcc Na, hcp Hf and F₂ molecules.", "Where the moments lie on non-metals, the gap in r²SCAN can be far narrower than a hybrid functional's.", "r²SCAN can choose the wrong magnetic order, or give one to a crystal that really has none."], "caution": "Some of these results are doubtful; see the notes after them.", "structure": {"cell": {"a": 7.308, "b": 14.195, "c": 7.087}, "sites": [["Na", "4c", 0, 0.0795, 0.25], ["Na", "8g", 0.2316, 0.3899, 0.25], ["Hf", "4c", 0, 0.6424, 0.25], ["F", "8f", 0, 0.0629, 0.5611], ["F", "8f", 0, 0.3662, 0.0335], ["F", "8g", 0.1952, 0.7398, 0.25], ["F", "8g", 0.199, 0.5448, 0.25]], "relaxed_in": "r²SCAN", "before_relaxation": {"source": "a guess, made by putting other elements into another crystal's structure, and relaxing or resizing it with learned potentials", "space_group": "Cmcm", "cell": {"a": 7.373, "b": 14.144, "c": 6.967}, "sites": [["Na", "4c", 0, 0.0849, 0.25], ["Na", "8g", 0.2308, 0.3913, 0.25], ["Hf", "4c", 0, 0.6449, 0.25], ["F", "8f", 0, 0.057, 0.5926], ["F", "8f", 0, 0.365, 0.038], ["F", "8g", 0.1975, 0.7404, 0.25], ["F", "8g", 0.1995, 0.5476, 0.25]]}}, "values": {"formation_energy_eV_per_atom": -3.202, "energy_above_hull_meV_per_atom": 52, "cohesive_energy_eV_per_atom": 4.59, "band_gap_eV": 2.42, "gap_is_direct": true, "least_direct_gap_eV": 2.42, "density_g_per_cm3": 3.61, "volume_Å3_per_atom": 15.32, "magnetic_order": "antiferromagnetic", "kind_of_order_is_decided_in_this_method": true, "net_moment_μB_per_formula_unit": 0.0, "formation_energy_with_spin_orbit_eV_per_atom": -3.201, "band_gap_with_spin_orbit_eV": 2.42, "dimensions_of_bonding": 3, "is_polar": false, "nearest_neighbours_Å": {"F–F": 1.99, "Hf–F": 1.99, "Na–F": 2.2}, "neighbours": {"Na1": "6 F (2 at 2.22, 2 at 2.25 and 2 at 2.42 Å)", "Na2": "6 F at 2.20 to 2.47 Å [NaF₆ octahedron, uneven bonds, angles 66 to 105°]", "Hf": "6 F (2 at 1.99 and 4 at 2.01 Å) [HfF₆ octahedron]", "F1": "1 F at 1.99 Å and 4 Na (1 at 2.22, 1 at 2.42 and 2 at 2.47 Å)", "F2 and F4": "1 Hf at 2.01 Å and 2 Na at 2.21 to 2.31 Å", "F3": "1 Hf at 1.99 Å and 1 Na at 2.20 Å"}, "shortest_distances_of_other_pairs_Å": {"Na–Na": 3.33, "Na–Hf": 3.76}, "lowest_mixture_of_other_formulas": [{"formula": "Na5Hf2F13", "space_group": "C2/m", "share_of_atoms": 0.833, "formation_energy_eV_per_atom": -3.606, "structure_is_from": "the Materials Project"}, {"formula": "F2", "space_group": "C2/c", "share_of_atoms": 0.083, "formation_energy_eV_per_atom": -0.048, "structure_is_from": "the Materials Project"}, {"formula": "NaF", "space_group": "Fm-3m", "share_of_atoms": 0.083, "formation_energy_eV_per_atom": -2.951, "structure_is_from": "the Materials Project"}], "energy_above_that_mixture_meV_per_atom": 52}, "notes_on_the_results": {"notes": ["The lowest orders that were compared lie within 1 meV per magnetic atom of each other, so in this method the crystal would order only below about 10 K, if at all, unless other pairs of spins couple more strongly.", "Through its 6 F, Na1 shares faces with 2 Na, edges with 2 Na, and corners with 4 Na (Na–F–Na 121°) and 2 Hf. Through its 6 F, Na2 shares a face with 1 Na, edges with 2 Na, and corners with 2 Na (Na–F–Na 121°) and 4 Hf. Through its 6 F, Hf shares corners with 10 Na.", "Learned potentials relaxed some other structures of this formula and put them higher, and DFT didn't calculate them, so one may still be lower.", "The band gap is direct, at the zone-boundary point k = (0, 1, 0). The valence bands are as high at Γ, to within 0.01 eV. The conduction bands are as low at the zone-boundary point k = (0, 1, 0.5), to within 0.01 eV. Here k is in the reciprocal axes of the conventional cell."]}, "run_times": {"relaxation_and_ground_state": ["The learned potential PET-MAD, first guess at the structure, which DFT may not use (24 atoms): 13 s on 4 vCPUs (AMD EPYC).", "r²SCAN single point, 10 runs: from 13 s (24 atoms, 16 k-points, light settings) to 45 s (48 atoms, 8 k-points, spin-polarised, light settings) on 4 vCPUs (Intel Xeon), summing to 4.6 min.", "r²SCAN single point, 7 runs (spin-polarised): from 15 s (48 atoms, 18 k-points, light settings) to 32 s (24 atoms, 120 k-points) on 16 vCPUs (Intel Xeon), summing to 2.6 min.", "r²SCAN relaxation (24 atoms, 48 k-points, spin-polarised, 7 steps): 25 s on 16 vCPUs (Intel Xeon).", "r²SCAN single point, 4 runs (spin-polarised, light settings): from 61 s (24 atoms, 16 k-points) to 99 s (48 atoms, 8 k-points) on 4 vCPUs (Intel Xeon), summing to 5.3 min.", "r²SCAN single point (48 atoms, 18 k-points, spin-polarised, light settings): 33 s on 16 vCPUs (Intel Xeon).", "r²SCAN single point with band energies, 3 runs (24 atoms, spin-polarised): from 16 s (16 k-points, bands at 12 k-points) to 27 s (120 k-points, bands at 15 k-points) on 16 vCPUs (Intel Xeon), summing to 65 s.", "r²SCAN+SOC single point with band energies (24 atoms, 16 k-points, bands at 12 k-points): 25 s on 16 vCPUs (Intel Xeon).", "Together these used 2.0 vCPU-hours."]}}